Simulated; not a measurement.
{"formula": "SrCuP2O7", "space_group": "P2_1/c", "property": "orbital make-up of the electronic states", "method": {"name": "r²SCAN, with Löwdin's projections of the states", "program": "our DFT code", "known_error": "In our tests on 61 crystals, our DFT code and VASP agreed within 0.05 eV on a centre and 1 point on a share nine times in ten, but another choice of orbitals often changes a share by 10 to 60% of itself, and typically moves a centre by 0.1 eV, or by 0.3 for an early metal's d and 0.7 for a metal's p."}, "notes": ["Our DFT code projects the states on free atoms' orbitals, made orthogonal by Löwdin's method, and our own script averages over energy, so counts and shares are approximate.", "A shell's centre is the mean energy of the middle 80% of its filled states, over all its element's atoms, and its marks are the means around their 10% and 90% points. Its count includes its share of the bonds, so a formally empty shell has one too.", "What a shell has below the lowest energy that is counted, as in the 2s bands of N, O and F, is left out, so its count can be short.", "Energies are from the valence-band top, and states are counted down to −12 eV. A shell may have gaps between its marks, so its centre is a mean and needn't be a level. Weight in a distant band can pull a mark far out, and the centre too.", "The shares of the highest filled and the lowest empty state are means over any states that are degenerate with them. Those within 0.3 eV can differ, since a flatter band nearby can outweigh that state.", "The rest of the states lies in shells that aren't named, such as most elements' outer s, or in no orbital, as between the atoms. Most metals' empty p shells aren't projected on, so their neighbours' counts and shares take in part of that weight.", "The empty d shell of Sr is projected on for the shares, and not for the counts.", "The d shell of Sr is wide enough to take in part of the neighbours' states, so its weight in the filled states can be too high.", "The remaining notes are on the crystal's structure and ground state.", "r²SCAN can choose the wrong magnetic order, or give one to a crystal that really has none."], "caution": "The crystal's structure or ground state is in some doubt; see the notes after the results.", "structure": {"cell": {"a": 5.417, "b": 8.116, "c": 13.504, "beta": 112.93}, "sites": [["Sr", "4e", 0.006, 0.1534, 0.218], ["Cu", "4e", 0.3241, 0.6451, 0.6137], ["P", "4e", 0.331, 0.1928, 0.0115], ["P", "4e", 0.404, 0.0377, 0.6597], ["O", "4e", 0.119, 0.1736, 0.9], ["O", "4e", 0.1757, 0.0606, 0.6957], ["O", "4e", 0.2747, 0.0939, 0.0978], ["O", "4e", 0.3165, 0.1166, 0.5424], ["O", "4e", 0.3381, 0.6253, 0.7663], ["O", "4e", 0.3793, 0.6628, 0.4778], ["O", "4e", 0.4784, 0.6401, 0.1504]], "relaxed_in": "r²SCAN", "starting_structure": "a measured one from the Crystallography Open Database"}, "values": {"filled_shells": {"Cu 3d": {"electrons_per_atom": 9.2, "centre_eV": -1.82, "lower_mark_eV": -4.4, "upper_mark_eV": -0.5}, "P 3p": {"electrons_per_atom": 1.1, "centre_eV": -5.87, "lower_mark_eV": -9.2, "upper_mark_eV": -2.9}, "O 2p": {"electrons_per_atom": 5.1, "centre_eV": -3.5, "lower_mark_eV": -7.1, "upper_mark_eV": -1.1}}, "shares_within_0.3_eV_of_the_valence_band_top_percent": {"Cu 3d": 55, "O 2p": 40, "P 3p": 1, "the rest": 4}, "shares_within_0.3_eV_of_the_conduction_band_bottom_percent": {"Cu 3d": 67, "O 2p": 26, "P 3p": 1, "the rest": 6}, "shares_of_the_highest_filled_state_percent": {"Cu 3d": 59, "O 2p": 37, "P 3p": 1, "the rest": 3}, "shares_of_the_lowest_empty_state_percent": {"Cu 3d": 67, "O 2p": 26, "P 3p": 2, "Sr 4d": 1, "the rest": 6}}, "ground_state": {"method": "r²SCAN", "program": "our DFT code", "energy_above_hull_meV_per_atom": 0, "magnetic_order": "antiferromagnetic"}, "notes_on_the_results": {"notes": ["The remaining notes are on the crystal's structure and ground state.", "Without a U, the gap in r²SCAN of a compound with moments on an open d shell can be several times too narrow."]}, "run_times": {"this_property": ["Our DFT code, r²SCAN single point with density of states, 2 runs (44 atoms, 45 k-points, 350-point k-mesh for the density of states, spin-polarised): 5.2 to 5.7 min each on 16 vCPUs (AMD EPYC).", "Of these, the runs added for the analysis of the shells (methods run: r²SCAN) used 83 vCPU-minutes.", "Of these, the runs added for the analysis of the band edges (methods run: r²SCAN) used 91 vCPU-minutes.", "A calculation may also rest on runs that weren't added for it."]}}